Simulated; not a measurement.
{"formula": "C7H6O5", "space_group": "P2_1/c", "property": "Bader charges", "method": {"name": "r²SCAN+rVV10, with Bader's analysis of the density", "program": "our DFT code", "known_error": "In our tests on over 100 crystals, our DFT code's and VASP's mean charges of an element differed by 0.01 e in the median, and by about 0.3 e at most, in perchlorates, where our DFT code's match a calculation with all the electrons."}, "notes": ["Sites are numbered by element in the order of the structure's list, and are given only where an element's atoms differ by 0.05 e or more.", "A Bader charge is not an oxidation state: in a salt it's usually smaller, and in an alloy it also counts how the atoms share the space.", "Our own script averages the atoms' charges, and gives any maximum of the density on a bond between two like atoms of a non-metal or metalloid to those atoms.", "The remaining notes are on the crystal's structure and ground state.", "In a crystal of molecules, the gap in r²SCAN+rVV10 was typically 35 to 45% narrower than by G₀W₀ in our tests."], "caution": "The crystal's structure or ground state is in some doubt; see the notes after the results.", "structure": {"cell": {"a": 5.39, "b": 4.879, "c": 24.439, "beta": 102.7}, "sites": [["C", "4e", 0.0425, 0.1239, 0.3676], ["C", "4e", 0.1173, 0.1763, 0.9082], ["C", "4e", 0.1653, 0.0994, 0.3228], ["C", "4e", 0.3211, 0.4966, 0.4043], ["C", "4e", 0.3652, 0.2259, 0.8192], ["C", "4e", 0.4043, 0.7112, 0.446], ["C", "4e", 0.4454, 0.4695, 0.3601], ["H", "4e", 0.0424, 0.199, 0.7091], ["H", "4e", 0.0206, 0.1538, 0.9424], ["H", "4e", 0.2237, 0.442, 0.1014], ["H", "4e", 0.3339, 0.607, 0.0102], ["H", "4e", 0.4739, 0.0726, 0.2592], ["H", "4e", 0.3974, 0.1004, 0.1434], ["O", "4e", 0.0936, -0.0886, 0.2822], ["O", "4e", 0.1467, 0.4406, 0.1343], ["O", "4e", 0.2677, 0.7359, 0.4841], ["O", "4e", 0.4091, 0.137, 0.5537], ["O", "4e", 0.4765, 0.2399, 0.7742]], "relaxed_in": "r²SCAN+rVV10", "starting_structure": "a measured one from the Crystallography Open Database"}, "values": {"mean_charges_e": {"C": 0.48, "H": 0.46, "O": -1.23}, "charges_of_unlike_sites_e": {"C1": 0.58, "C2": 0.0, "C3": 0.59, "C4": 0.02, "C5": 0.55, "C6": 1.6, "C7": 0.01, "H1": 0.62, "H2": 0.1, "H3": 0.65, "H4": 0.66, "H5": 0.65, "H6": 0.11, "O1": -1.17, "O2": -1.24, "O3": -1.23, "O4": -1.27, "O5": -1.22}, "mean_basin_volumes_Å3": {"C": 8.4, "H": 3.2, "O": 15.7}}, "ground_state": {"method": "r²SCAN+rVV10", "program": "our DFT code", "energy_above_hull_meV_per_atom": 168, "magnetic_order": "none"}, "notes_on_the_results": {"notes": ["The remaining notes are on the crystal's structure and ground state.", "The crystal's relaxation moved far from the starting structure.", "Its volume ends 6% smaller and its cell's b ends 7% shorter than in the measured structure from which it began. The calculation leaves out thermal and zero-point expansion."]}, "run_times": {"this_property": ["Our DFT code, r²SCAN+rVV10 single point with Bader charges (72 atoms, 64 k-points): 43 s on 16 vCPUs (Intel Xeon)."]}}